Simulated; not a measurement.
{"formula": "Mn3In4Cl10", "space_group": "I4/mmm", "property": "refractive index and optical absorption", "method": {"name": "r²SCAN+U+rVV10 by independent particles, moved to HSE06's gap, without excitons, local fields, phonons or spin–orbit coupling", "program": "dft", "known_error": "We have no test on magnets, and in our tests on 54 other crystals with direct gaps over 1.2 eV, it missed the refractive index measured below the gap by 3% on average."}, "notes": ["In a magnet one shift for all transitions is crude, and those within an ion's own shell, which colour many such crystals, are missing.", "Spin–orbit coupling, which is left out, may change the gap and this spectrum.", "The onsets share the error of HSE06's gap. We have no test on such salts of divalent manganese, and in our tests on ten ionic halides without moments, to which it gave 4 to 6 eV, HSE06 was 1.1 to 2.6 eV narrower than the measured band gap.", "The remaining notes are on the crystal's structure and ground state.", "In our tests on five chlorides and bromides, the gap in r²SCAN with a U was up to 1.5 eV too narrow.", "r²SCAN+U+rVV10 can choose the wrong magnetic order, or give one to a crystal that really has none."], "structure": {"cell": {"a": 4.986, "c": 35.444}, "sites": [["Mn", "2a", 0, 0, 0], ["Mn", "4e", 0, 0, 0.1424], ["In", "4e", 0, 0, 0.2988], ["In", "4e", 0, 0, 0.4315], ["Cl", "4c", 0, 0.5, 0], ["Cl", "4e", 0, 0, 0.0704], ["Cl", "4e", 0, 0, 0.212], ["Cl", "8g", 0, 0.5, 0.1388]], "relaxed_in": "r²SCAN+U+rVV10 (U = 1.7 eV on Mn)", "starting_structure": "a calculated one from the Alexandria database"}, "values": {"refractive_index_at_long_wavelengths": 2.05, "electronic_permittivity": 4.2, "refractive_index_at_589_nm": 2.13, "refractive_index_at_589_nm_by_polarisation": {"across c": 2.12, "along c": 2.14}, "birefringence_at_long_wavelengths": 0.02, "birefringence_at_589_nm": 0.022, "abbe_number": 19, "onset_of_direct_absorption_at_1_per_μm_eV": 4.03, "onset_above_band_gap_eV": 0.02, "onset_of_direct_absorption_at_10_per_μm_eV": 4.42, "direct_absorption_at_589_nm_per_μm": 0, "efficiency_of_an_ideal_solar_cell_0.5_μm_thick_by_direct_absorption_percent": 0.0}, "ground_state": {"method": "r²SCAN+U+rVV10", "program": "dft", "energy_above_hull_meV_per_atom": 33, "magnetic_order": "antiferromagnetic"}, "notes_on_the_results": {"notes": ["Every transition is moved up by 0.60 eV, which makes the least direct gap 4.02 eV, as in HSE06. That is also its band gap, to within 0.02 eV.", "The transition across r²SCAN+U+rVV10's least direct gap is weak: its Kane energy 2|p|²/m is 0.65 eV, as a mean over polarisations (0.95 across c and 0.04 along c). Several states lie at each end, and the Kane energy is summed over those at one end. The first transition at that point whose mean Kane energy is 1 eV or more lies 0.14 eV higher.", "Some polarisation reaches 1 per μm at 4.02 eV, and at 4.26 eV all of them do, a spread of 0.24 eV. By axis, it is first reached at 4.02 eV across c and 4.26 eV along c.", "Up to 11 eV, the mean ε₂, smoothed by 0.1 eV, has peaks of 8.6 at 6.2 eV and 3.1 at 8.7 eV."]}, "run_times": {"this_property": ["HSE06 single point with band energies (34 atoms, 9 k-points, bands at 6 k-points, spin-polarised): 81 s on 32 vCPUs (Intel Xeon).", "r²SCAN+U+rVV10 single point with independent-particle optics (34 atoms, 60 k-points, 30-point k-mesh for the optics, 356 bands, k·p interpolation between the k-points, spin-polarised): 4.0 min on 16 vCPUs (Intel Xeon).", "r²SCAN+U+rVV10 single point with independent-particle optics (34 atoms, 60 k-points, 1 k-point for the optics, 99 empty bands, spin-polarised): 3.8 min on 16 vCPUs (Intel Xeon).", "Together these used 2.8 vCPU-hours."]}}